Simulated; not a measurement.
{"material": "amorphous La₂Hf₂O₇", "defect": "O vacancy", "method": "These results are calculated by density functional theory, in the hybrid HSE06 unless a key names another functional. The film is modelled by 6 periodic cells, with no surface, which were chosen from 8 for a low energy and a wide gap. First the learned potential PET-MAD-S 1.6 quenched them from the melt at about 80 K/ps, with springs to keep hot anions from pairing. r²SCAN then aged each by keeping whichever of over 100 local disturbances lowered it, and r²SCAN+rVV10 relaxed it to zero stress. Plain r²SCAN then relaxed its atoms once more. Each site is a random O atom of a cell. The film only relaxes about the defect, and isn't melted or annealed with it. The search can move the defect by a bond or more, and to another place at each charge. Our plane-wave PAW DFT code relaxed each charge at fixed volume and spin, first in r²SCAN (500 eV) from distorted starts and from the neighbouring charges' structures, and then in HSE06 (450 eV) from the best of those, at Γ. Spin–orbit coupling and zero-point motion are left out. Charged cells have Kumagai and Oba's correction, and vertical levels that of Gake et al., both in our own code, with the film's dielectric constants from perturbation theory in r²SCAN, at Γ in one to three of its cells.", "known_error": "In our tests, mostly on vacancies, H and main-group guests in oxides and nitrides, a site's thermodynamic level in HSE06 moved by 0.05 eV in VASP at the same structures (root mean square), by 0.2 in a cell four times as large, and by 0.2 with 60% more starts, which moved a mean of six sites by 0.1. Most hardly moved, and a few by 1 eV or more. Those starts moved HSE06's vertical levels by 0.4 eV, and formation energies in both HSE06 and r²SCAN by 0.2, apart from two sites in Si₃N₄. Where we compared them, HSE06's gaps of such cells lay from about 1.5 eV under measured ones (SiO₂ and AlN) to about 1 over (Nb₂O₅), so whether a level near an edge is in a real film's gap isn't settled.", "check_against_measurements": "In HSE06, eleven vertical levels in amorphous oxides were 0.9 eV from measured absorption, photoemission and detrapping energies (root mean square), which misses our bar of 0.6, though an absorption also has the attraction that these leave out. The error in a change was 1.2 eV, against 2.1 for predicting none. HSE06's thermodynamic levels in two silicate glasses failed against redox potentials in melts: under 80% of pairs were in order, and changes were worse than predicting none. A melt compensates each charge and these cells don't, and the errors follow the defect's charge, by about 1 eV for each unit.", "definitions": "A level is the Fermi level at which two relaxed charges are equal in energy, whatever barrier lies between them. A vertical level keeps the atoms of its first charge, and has no attraction between electron and hole. Each method's edges are its own highest filled and lowest empty levels of the same cell with nothing added. They can be tail states, and they and the film's own traps can lie on the miscoordinated atoms that a fast quench leaves. U is the level at which a charge gains an electron less that at which it loses one. It is given only at sites where every carrier is on or beside the defect, so its mean needn't be the difference of the mean levels. A carrier counts as spread if under about half of it lies in a sphere of 15 atoms' volume. So small a cell can't hold a shallow, hydrogen-like state. A state with no unpaired electron is spin-restricted. Each method has its own state of each charge, which is the lowest that it found, except that one with a spread carrier has to be 0.7 eV lower to count, and one with a carrier trapped elsewhere 0.5 eV. Charges that weren't tried can be lower, as the film itself can trap further carriers. A bond is any contact within 0.45 Å of the covalent radii's sum that no third atom bridges at over 80°. Formation energies have the Fermi level at the method's own valence edge, and exchange atoms with O₂ molecules. They leave out what the glass itself gained, where undoing the defect shows a gain. That as first relaxed is of the vacancy where it was made, with no search. An atom's spin or share is that in its Voronoi cell.", "charges_tried": ["+2", "+1", "0", "−1", "−2"], "site": "2 of 6", "place_angstrom": [6.47, 9.71, 5.75], "bonds_of_the_O_that_was_there_in_r2scan": "Hf at 2.09, Hf at 2.16, Hf at 2.31, La at 2.63 Å", "the_host_cells_atoms_by_number_of_bonds_in_r2scan": {"Hf": {"5": 1, "6": 17, "7": 2}, "La": {"6": 1, "7": 10, "8": 9}, "O": {"3": 13, "4": 55, "5": 2}}, "structure_before_relaxing_made_from_the_r2scan_host": {"lattice_angstrom": [[11.857, -0.414, -0.099], [-0.416, 11.596, -0.217], [-0.102, -0.222, 11.508]], "positions_angstrom": {"Hf1": [1.47, 8.93, 4.31], "Hf2": [7.55, 11.41, 9.26], "Hf3": [2.29, 0.39, 5.08], "Hf4": [8.25, 9.56, 6.83], "Hf5": [4.91, 8.23, 5.99], "Hf6": [11.11, 3.63, 7.07], "Hf7": [2.68, 2.45, 7.59], "Hf8": [8.72, 3.78, 10.34], "Hf9": [5.84, 8.78, 2.05], "Hf10": [3.91, 6.33, 3.32], "Hf11": [2.47, 0.66, 10.66], "Hf12": [2.04, 5.89, 6.21], "Hf13": [1.35, 3.38, 4.1], "Hf14": [3.97, 5.89, 11.33], "Hf15": [1.48, 6.65, 9.42], "Hf16": [10.89, 9.5, 9.53], "Hf17": [10.26, 7.0, 11.41], "Hf18": [7.69, -0.51, 4.3], "Hf19": [4.22, 3.43, 1.7], "Hf20": [9.77, 8.72, 3.21], "La21": [5.21, -0.06, 6.84], "La22": [10.74, 7.18, 7.08], "La23": [10.96, 1.38, 10.07], "La24": [7.7, 6.03, 5.31], "La25": [7.95, 2.4, 7.23], "La26": [4.32, 0.1, 2.28], "La27": [1.73, 8.95, 0.97], "La28": [7.31, 5.66, 1.47], "La29": [10.96, 5.64, 3.89], "La30": [11.07, 0.12, 6.3], "La31": [4.85, 9.31, 10.22], "La32": [5.19, 2.8, 4.82], "La33": [0.51, 0.69, 2.02], "La34": [8.5, 10.74, 0.86], "La35": [9.25, 2.46, 13.62], "La36": [2.11, 9.68, 7.72], "La37": [7.42, 7.18, 9.24], "La38": [0.96, 4.46, 0.63], "La39": [5.74, 2.06, 10.44], "La40": [5.1, 4.9, 7.87], "O41": [9.47, 7.31, 1.72], "O42": [0.18, 6.56, 11.34], "O43": [2.83, 4.45, 7.37], "O44": [2.36, 5.15, 4.14], "O45": [7.68, 3.36, 12.08], "O46": [3.18, 9.29, 5.47], "O47": [6.01, 6.85, 7.01], "O48": [8.44, 7.58, 7.09], "O49": [0.46, 4.56, 5.57], "O50": [6.06, 12.42, 8.31], "O51": [9.37, 10.76, 10.06], "O52": [0.77, 7.41, 5.57], "O53": [10.29, 9.56, 7.52], "O54": [0.75, -0.14, 9.64], "O55": [4.74, 2.51, 7.17], "O56": [2.75, 0.4, 7.08], "O57": [2.85, 7.63, 10.77], "O58": [10.05, 2.2, 6.11], "O59": [8.96, -0.02, 7.62], "O60": [8.43, 0.64, 2.88], "O61": [0.64, 10.4, 5.58], "O62": [9.88, 5.11, 6.14], "O63": [8.68, 4.9, 3.2], "O64": [0.57, 1.38, 4.38], "O65": [9.73, 7.69, 9.58], "O66": [5.12, 4.34, 0.11], "O67": [0.5, 8.48, 9.04], "O68": [8.51, 1.71, 10.03], "O69": [-0.65, 9.48, 0.07], "O70": [7.18, 9.48, 8.64], "O71": [-0.2, 3.97, 2.82], "O72": [-0.09, 8.36, 3.09], "O73": [9.03, 10.28, 4.98], "O74": [2.38, 5.06, 10.33], "O75": [3.85, 6.52, 5.47], "O76": [6.32, 11.29, 10.86], "O77": [8.59, 5.75, 10.93], "O78": [9.68, 7.43, 4.75], "O79": [12.14, 5.31, 7.94], "O80": [10.36, 10.38, 2.35], "O81": [3.57, -0.82, 9.81], "O82": [5.65, 10.54, 3.06], "O83": [0.52, 2.46, 7.78], "O84": [4.5, 9.31, 7.7], "O85": [6.87, 8.73, 0.28], "O86": [2.62, 2.49, 5.44], "O87": [9.87, 3.48, 8.65], "O88": [2.58, 7.15, 7.83], "O89": [4.27, 9.59, 1.01], "O90": [10.33, 0.79, 12.39], "O91": [1.82, 11.26, 0.56], "O92": [6.94, 0.99, 5.46], "O93": [1.8, 10.71, 3.19], "O94": [10.45, 3.43, 11.41], "O95": [7.0, 3.92, 9.13], "O96": [7.82, 9.27, 2.79], "O97": [5.08, 6.91, 1.48], "O98": [4.06, 1.74, 0.41], "O99": [5.15, 4.68, 3.15], "O100": [6.73, 4.14, 6.11], "O101": [5.57, 7.63, 3.92], "O102": [2.45, 2.71, 2.51], "O103": [5.44, 2.16, 2.59], "O104": [2.64, 7.91, 2.95], "O105": [3.31, 2.07, 9.43], "O106": [3.05, 5.3, 1.53], "O107": [5.27, 6.45, 9.89], "O108": [12.99, 1.82, -0.18], "O109": [3.8, 12.15, 4.46]}}, "gap_in_hse06_ev": 5.18, "gap_in_r2scan_ev": 4.05, "levels": [{"charges": "+2/+1", "above_valence_edge_in_hse06_ev": 3.32, "below_conduction_edge_in_hse06_ev": 1.86, "above_valence_edge_in_r2scan_ev": 2.56}, {"charges": "+1/0", "above_valence_edge_in_hse06_ev": 3.53, "below_conduction_edge_in_hse06_ev": 1.65, "above_valence_edge_in_r2scan_ev": 2.81}, {"charges": "0/−1", "above_valence_edge_in_hse06_ev": 4.7, "below_conduction_edge_in_hse06_ev": 0.48, "above_valence_edge_in_r2scan_ev": 3.84}, {"charges": "−1/−2", "above_valence_edge_in_hse06_ev": 4.32, "below_conduction_edge_in_hse06_ev": 0.86, "above_valence_edge_in_r2scan_ev": 3.6, "notes_on_hse06": ["Here a carrier lies mainly on the film's atoms beyond the defect's first neighbours at charge −2, in a trap that the film has anyway or that the defect made, or the defect has moved."]}, {"charges": "0/−2", "above_valence_edge_in_hse06_ev": 4.51, "below_conduction_edge_in_hse06_ev": 0.67, "above_valence_edge_in_r2scan_ev": 3.72, "notes_on_hse06": ["Here a carrier lies mainly on the film's atoms beyond the defect's first neighbours at charge −2, in a trap that the film has anyway or that the defect made, or the defect has moved."]}], "vertical_levels": [{"from_charge": "+2", "to_charge": "+1", "above_valence_edge_in_hse06_ev": 4.86, "below_conduction_edge_in_hse06_ev": 0.32}, {"from_charge": "+1", "to_charge": "+2", "above_valence_edge_in_hse06_ev": 1.84, "below_conduction_edge_in_hse06_ev": 3.34}, {"from_charge": "+1", "to_charge": "0", "above_valence_edge_in_hse06_ev": 4.46, "below_conduction_edge_in_hse06_ev": 0.72}, {"from_charge": "0", "to_charge": "+1", "above_valence_edge_in_hse06_ev": 2.57, "below_conduction_edge_in_hse06_ev": 2.61}, {"from_charge": "−1", "to_charge": "0", "above_valence_edge_in_hse06_ev": 3.88, "below_conduction_edge_in_hse06_ev": 1.3}], "u_by_charge_in_hse06_ev": {"+1": 0.21, "0": 1.17}, "neutral_formation_energy_as_first_relaxed_in_hse06_ev": 6.75, "neutral_formation_energy_as_first_relaxed_in_r2scan_ev": 7.05, "states_in_hse06": [{"charge": "+2", "unpaired_electrons": 0, "lowest_of_the_charges_tried_at_fermi_levels": "below 3.32 eV", "formation_energy_in_hse06_ev": -0.1, "formation_energy_in_r2scan_ev": 1.69, "correction_included_in_hse06_ev": 0.18, "O_atoms_that_moved_over_1.2_angstrom_and_may_have_moved_the_defect": 1, "unpaired_electrons_tried_in_either_method": [0], "starts": {"HSE06": 1, "r²SCAN": 10}, "largest_force_ev_per_angstrom": 0.043, "relaxed_positions_of_atoms_that_moved_over_0.15_angstrom": {"Hf1": [1.28, 9.02, 4.33], "Hf2": [7.55, 11.46, 9.09], "Hf3": [2.12, 0.45, 5.07], "Hf4": [8.54, 9.52, 6.93], "Hf5": [4.41, 8.02, 6.2], "Hf7": [2.52, 2.47, 7.72], "Hf9": [5.81, 8.76, 2.23], "Hf12": [1.9, 5.77, 6.13], "Hf13": [1.28, 3.36, 3.94], "Hf15": [1.66, 6.71, 9.29], "Hf17": [10.38, 6.94, 11.33], "Hf18": [6.94, 0.94, 3.71], "Hf19": [4.37, 3.52, 1.75], "Hf20": [9.42, 8.52, 3.31], "La21": [5.08, 0.13, 6.9], "La22": [10.74, 7.03, 7.04], "La25": [7.9, 2.64, 7.18], "La26": [4.12, 0.1, 2.28], "La27": [1.86, 8.85, 0.9], "La28": [7.57, 5.83, 1.53], "La29": [11.16, 5.8, 3.57], "La30": [10.32, 0.21, 5.09], "La32": [4.66, 3.12, 4.99], "La33": [0.24, 0.12, 1.88], "La34": [8.18, 10.97, 0.8], "La35": [9.56, 2.67, 13.43], "La36": [1.97, 9.89, 7.77], "La38": [1.08, 4.43, 0.33], "O41": [9.73, 7.07, 1.67], "O42": [0.32, 6.54, 11.18], "O46": [2.87, 9.32, 5.6], "O49": [0.3, 4.51, 5.44], "O50": [6.09, 12.56, 8.23], "O53": [10.4, 9.43, 7.53], "O55": [4.59, 2.53, 7.21], "O59": [8.88, -0.05, 7.44], "O60": [8.79, 1.13, 3.29], "O61": [0.42, 10.58, 5.46], "O62": [9.61, 4.99, 6.55], "O63": [8.89, 4.86, 3.18], "O64": [0.47, 1.37, 3.99], "O71": [0.01, 4.14, 2.54], "O72": [-0.34, 8.66, 3.18], "O73": [8.74, 9.75, 4.96], "O74": [2.59, 5.13, 10.18], "O75": [3.82, 6.2, 5.48], "O76": [6.26, 11.29, 10.7], "O78": [9.78, 7.17, 4.76], "O79": [12.3, 5.32, 7.79], "O80": [9.71, 10.32, 2.46], "O82": [6.15, 10.79, 2.68], "O83": [0.53, 2.68, 8.13], "O84": [4.55, 9.51, 7.6], "O85": [6.95, 8.93, 0.56], "O86": [2.26, 2.48, 5.55], "O87": [9.87, 3.3, 8.67], "O88": [2.78, 7.23, 7.64], "O89": [4.19, 9.59, 1.18], "O92": [6.73, 1.27, 5.58], "O96": [7.51, 7.78, 3.08], "O98": [4.16, 1.75, 0.54], "O100": [6.49, 4.24, 6.11], "O101": [4.96, 8.03, 4.12], "O102": [2.85, 2.69, 2.84], "O103": [5.72, 2.17, 2.79], "O104": [2.3, 7.77, 2.95], "O107": [5.39, 6.56, 9.96]}}, {"charge": "+1", "unpaired_electrons": 1, "carriers": "on or beside the defect", "lowest_of_the_charges_tried_at_fermi_levels": "above 3.32 eV and below 3.53 eV", "formation_energy_in_hse06_ev": 3.22, "formation_energy_in_r2scan_ev": 4.24, "correction_included_in_hse06_ev": 0.02, "atoms_with_most_spin": [{"atom": "Hf4", "spin": 0.24, "from_where_the_vacancy_was_made_angstrom": 2.2, "bonds": "O at 2.00, O at 2.03, O at 2.07, O at 2.07, O at 2.12 Å"}, {"atom": "Hf5", "spin": 0.21, "from_where_the_vacancy_was_made_angstrom": 2.3, "bonds": "O at 2.02, O at 2.04, O at 2.06, O at 2.08, O at 2.16 Å"}, {"atom": "Hf18", "spin": 0.11, "from_where_the_vacancy_was_made_angstrom": 2.4, "bonds": "O at 1.93, O at 1.98, O at 2.02, O at 2.09, O at 2.28 Å"}], "unpaired_electrons_tried_in_either_method": [1], "starts": {"HSE06": 1, "r²SCAN": 19}, "largest_force_ev_per_angstrom": 0.019, "relaxed_positions_of_atoms_that_moved_over_0.15_angstrom": {"Hf4": [8.39, 9.58, 6.9], "Hf5": [4.79, 8.09, 6.02]}}, {"charge": "0", "unpaired_electrons": 0, "carriers": "on or beside the defect", "lowest_of_the_charges_tried_at_fermi_levels": "above 3.53 eV and below 4.51 eV", "formation_energy_in_hse06_ev": 6.75, "formation_energy_in_r2scan_ev": 7.05, "shortest_new_or_shortened_unbridged_contacts_between_the_films_cations": ["Hf4–Hf5 at 3.74 Å"], "other_minima": [{"uncorrected_energy_over_this_in_hse06_ev": 0.96, "unpaired_electrons": 2}], "unpaired_electrons_tried_in_either_method": [0, 2], "starts": {"HSE06": 2, "r²SCAN": 15}, "largest_force_ev_per_angstrom": 0.01}, {"charge": "−1", "unpaired_electrons": 1, "carriers": "on or beside the defect", "formation_energy_in_hse06_ev": 11.45, "formation_energy_in_r2scan_ev": 10.9, "correction_included_in_hse06_ev": 0.13, "shortest_new_or_shortened_unbridged_contacts_between_the_films_cations": ["Hf4–Hf5 at 3.53 Å"], "atoms_with_most_spin": [{"atom": "Hf4", "spin": 0.36, "from_where_the_vacancy_was_made_angstrom": 2.0, "bonds": "O at 2.07, O at 2.09, O at 2.14, O at 2.22, O at 2.24, Hf at 3.53 Å"}, {"atom": "La24", "spin": 0.12, "from_where_the_vacancy_was_made_angstrom": 3.8, "bonds": "O at 2.31, O at 2.39, O at 2.45, O at 2.52, O at 2.58, O at 2.72, O at 3.01 Å"}, {"atom": "Hf5", "spin": 0.1, "from_where_the_vacancy_was_made_angstrom": 2.1, "bonds": "O at 2.03, O at 2.05, O at 2.10, O at 2.15, O at 2.28, Hf at 3.53 Å"}], "other_minima": [{"uncorrected_energy_over_this_in_hse06_ev": -0.31, "unpaired_electrons": 1, "carriers": "some trapped elsewhere in the film"}], "unpaired_electrons_tried_in_either_method": [1], "starts": {"HSE06": 2, "r²SCAN": 15}, "largest_force_ev_per_angstrom": 0.015, "relaxed_positions_of_atoms_that_moved_over_0.15_angstrom": {"O48": [8.47, 7.46, 7.19]}}, {"charge": "−2", "unpaired_electrons": 0, "carriers": "some trapped elsewhere in the film", "lowest_of_the_charges_tried_at_fermi_levels": "above 4.51 eV", "formation_energy_in_hse06_ev": 15.78, "formation_energy_in_r2scan_ev": 14.5, "correction_included_in_hse06_ev": 0.41, "trapped_pairs": [{"what": "a pair of electrons", "mainly_on": [{"atom": "La29", "share": 0.21, "from_where_the_vacancy_was_made_angstrom": 6.4, "bonds": "O at 2.40, O at 2.50, O at 2.54, O at 2.60, O at 2.78, O at 2.79, O at 2.81 Å"}, {"atom": "Hf17", "share": 0.21, "from_where_the_vacancy_was_made_angstrom": 7.5, "bonds": "O at 2.03, O at 2.04, O at 2.07, O at 2.14, O at 2.16 Å"}, {"atom": "La38", "share": 0.15, "from_where_the_vacancy_was_made_angstrom": 9.2, "bonds": "O at 2.36, O at 2.39, O at 2.48, O at 2.52, O at 2.59, O at 2.59 Å"}]}], "other_minima": [{"uncorrected_energy_over_this_in_hse06_ev": 0.71, "unpaired_electrons": 0, "carriers": "on or beside the defect"}], "unpaired_electrons_tried_in_either_method": [0], "starts": {"HSE06": 4, "r²SCAN": 16}, "largest_force_ev_per_angstrom": 0.013, "relaxed_positions_of_atoms_that_moved_over_0.15_angstrom": {"Hf17": [10.34, 6.83, 11.49], "La29": [11.07, 5.8, 3.46], "La38": [0.83, 4.66, 0.51], "O42": [-0.01, 6.26, 10.66], "O62": [9.65, 5.04, 6.52], "O67": [0.51, 8.47, 8.88], "O69": [-0.48, 9.28, 0.01], "O71": [-0.18, 3.82, 2.74], "O72": [-0.09, 8.58, 3.14], "O74": [2.47, 5.07, 10.22], "O79": [12.26, 5.3, 7.72], "O87": [9.94, 3.31, 8.72], "O102": [2.54, 2.6, 2.63]}}]}